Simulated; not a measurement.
{"material": "P6₃/mmc Ta₄AlC₃(0001) on I4/mmm MoSi₂(001)", "family": "joints between two conductors", "design": {"substrate": "MoSi2", "film": "Ta4AlC3", "fit": 1}, "method": "One abrupt interface between two stoichiometric slabs in vacuum, at 0 K, with the film strained to the substrate. Indices are on the axes of each space group's standard setting. Each crystal was relaxed beforehand in r²SCAN+rVV10 in VASP. The learned potential PET-MAD ranked its faces and endings, and with D3 chose the arrangement, and but for magnetic metals and some other magnets set the film's thinning and inner displacements and each slab's far face, which DFT holds as they are. r²SCAN+rVV10 in our DFT code (PAW, 480 eV, dipole correction) relaxed up to 6 Å on each side of the interface, and the same atoms of each slab alone, for up to three pairs of endings. The values are those of the pair with the highest work of separation less the cost of its two cuts, which is the potential's less what the bare slabs gain in DFT.", "check_against_measurements": {"summary": "The works were compared with published values for 30 pairs. The 6 pairs of solid elements, whose values rest on estimated surface energies, were 0.27 J/m² off (root mean square), but the 24 of a metal on a carbide, nitride or boride, mostly measured as liquid drops and then raised by 28% (the median by which the solid metals' calculated surface energies exceed their liquids' measured surface tensions), were 1.3 J/m² too high on average, and their differences hardly beat predicting none (1.15 against 1.26 J/m²). The work functions of 41 faces, nearly all of elements, were 0.31 eV off, and 0.11 eV too low on average. Works between other compounds, and the distance, are unchecked. About a fifth of the library was added after this comparison: most of its magnets, ordered alloys and semimetals, every crystal of over 24 atoms, and those with Pr, Nd or a noble gas.", "properties": {"work of separation": {"bar": "missed, with an error in a change of 1.18 J/m², against a bar of 0.45 and 1.44 for predicting no change", "least_change_taken_as_resolved": "1.45 J/m²"}, "contact potential": {"bar": "missed, with an error in a change of 0.41 eV, against a bar of 0.30 and 0.82 for predicting no change", "least_change_taken_as_resolved": "0.45 eV"}}}, "warnings": ["Nothing tests how far the two crystals would react in time, or whether this interface could be grown. Other faces, endings or oxygen contents can give very different values."], "substrate": {"formula": "MoSi2", "space_group": "I4/mmm", "lattice_lengths_A": [3.198, 3.198, 7.817], "face": "(001)", "cells_in_the_ending": 1, "outer_planes_before_relaxing": "Si, Mo at 1.3 Å, Si at 2.6 Å", "on_the_relaxed_bare_face": "each element's outermost atom lies at a depth of 0.0 Å for Si and 1.2 Å for Mo", "bare_work_function_eV": 4.57}, "film": {"formula": "Ta4AlC3", "space_group": "P6_3/mmc", "lattice_lengths_A": [3.118, 3.118, 24.13], "face": "(0001)", "cells_in_the_ending": 1, "outer_planes_before_relaxing": "Ta, C at 1.2 Å, Ta at 2.5 Å", "on_the_relaxed_bare_face": "each element's outermost atom lies at a depth of 0.0 Å for Ta, 1.1 Å for C and 9.7 Å for Al", "note": "The lattice lengths are the unstrained crystal's, and the bare levels the strained film's.", "bare_work_function_eV": 4.9}, "fit": "6 cells of Ta₄AlC₃(0001) on 5 of MoSi₂(001), with [11-20] along [100], in 51.1 Å² and 93 atoms; the film is strained by +2.5% and −1.3% in the plane and −0.4% along its normal", "values": {"work_of_separation_J_per_m2": 4.46, "shortest_distance_across_A": 2.42, "contact_potential_eV": 0.33}, "standard_errors": {}, "definitions": {"work_of_separation_J_per_m2": "The energy to part the interface into two relaxed slabs, with the film still strained.", "shortest_distance_across_A": "The shortest distance between an atom of the substrate and one of the film.", "contact_potential_eV": "The film's work function less the substrate's, on the bare faces that join."}, "search": ["the learned potential PET-MAD, with D3's dispersion, relaxed 32 placings of 2 pairs of endings, and has a work of separation of 4.86 J/m² for this one", "MoSi₂ ends, before relaxing and in one cell of its face, in Si, Mo at 1.3 Å, Si at 2.6 Å", "Ta₄AlC₃ ends, before relaxing and in one cell of its face, in Ta, C at 1.2 Å, Ta at 2.5 Å"], "other_endings": [], "bonding": "shortest distance across 2.42 Å (Ta–Si, the film's atom first); contacts within 1.17 times their covalent radii and 0.7 Å of both atoms' shortest: Ta–Si 23.5 per nm² at 2.42–3.02 Å, Ta–Mo 3.9 per nm² at 3.32–3.35 Å", "structure": {"cell_A": [[3.198, 0.0, 0.0], [0.0, 15.99, 0.0], [0.0, 0.0, 35.84]], "symbols": "Si Mo Si Si Mo Si Si Mo Si Si Mo Si Si Mo Si Si Mo Si Si Mo Si Si Mo Si Si Mo Si Si Mo Si Si Mo Si Si Mo Si Si Mo Si Si Mo Si Si Mo Si Al Ta C Ta C Ta C Ta Al Ta C Ta C Ta C Ta Al Ta C Ta C Ta C Ta Al Ta C Ta C Ta C Ta Al Ta C Ta C Ta C Ta Al Ta C Ta C Ta C Ta", "substrate_atoms": 45, "positions_from_the_learned_potential_A": [[1.6, 1.6, 6.95], [3.2, 15.99, 8.19], [1.6, 1.6, 9.45], [3.2, 3.2, 10.75], [1.6, 1.6, 12.02], [0.0, 0.01, 13.28], [1.6, 1.67, 14.56], [0.0, 0.07, 15.75], [1.6, 1.47, 17.09], [1.6, 4.79, 6.95], [3.2, 3.2, 8.19], [1.6, 4.8, 9.45], [3.2, 6.4, 10.75], [1.6, 4.8, 12.02], [3.2, 3.2, 13.29], [1.6, 4.73, 14.56], [3.2, 3.19, 15.9], [1.6, 4.92, 17.07], [1.6, 7.99, 6.95], [3.2, 6.39, 8.19], [1.6, 7.99, 9.45], [3.2, 9.59, 10.75], [1.6, 7.99, 12.02], [3.2, 6.39, 13.28], [1.6, 8.01, 14.63], [3.2, 6.32, 15.75], [1.6, 7.51, 17.11], [1.6, 11.19, 6.95], [3.2, 9.59, 8.19], [1.6, 11.19, 9.45], [3.2, 12.79, 10.75], [1.6, 11.19, 12.02], [3.2, 9.6, 13.36], [1.6, 11.19, 14.74], [3.2, 9.55, 16.04], [1.6, 11.23, 17.21], [1.6, 14.39, 6.95], [3.2, 12.79, 8.19], [1.6, 14.39, 9.45], [3.2, 0.0, 10.75], [1.6, 14.39, 12.02], [3.2, 12.78, 13.36], [1.6, 14.39, 14.61], [3.2, 12.85, 16.01], [1.6, 14.83, 17.08], [0.0, 13.1, 28.89], [1.6, 13.98, 26.7], [1.6, 12.18, 25.52], [0.0, 13.06, 24.24], [1.6, 13.95, 22.96], [1.6, 12.14, 21.7], [3.2, 12.99, 20.43], [1.6, 13.73, 19.22], [1.6, 10.44, 28.89], [0.0, 11.31, 26.7], [0.0, 9.52, 25.52], [1.6, 10.4, 24.24], [0.0, 11.26, 22.98], [3.2, 9.45, 21.68], [1.6, 10.39, 20.48], [3.19, 11.2, 19.23], [0.0, 7.77, 28.89], [1.6, 8.65, 26.7], [1.6, 6.85, 25.52], [0.0, 7.73, 24.24], [1.6, 8.57, 22.95], [1.6, 6.8, 21.58], [3.2, 7.71, 20.31], [1.6, 8.69, 19.23], [1.6, 5.11, 28.89], [0.0, 5.98, 26.7], [0.0, 4.19, 25.52], [1.6, 5.07, 24.24], [0.0, 5.92, 22.91], [3.2, 4.13, 21.53], [1.6, 5.03, 20.29], [3.2, 5.96, 19.06], [0.0, 2.44, 28.89], [1.6, 3.32, 26.7], [1.6, 1.52, 25.52], [0.0, 2.4, 24.24], [1.6, 3.27, 22.89], [1.6, 1.47, 21.54], [3.2, 2.31, 20.22], [1.6, 3.23, 19.04], [1.6, 15.76, 28.89], [0.0, 0.65, 26.7], [0.0, 14.85, 25.52], [1.6, 15.73, 24.24], [0.0, 0.62, 22.91], [0.0, 14.82, 21.62], [1.6, 15.61, 20.31], [3.2, 0.44, 19.06]], "relaxed_positions_A": [[1.6, 1.6, 6.95], [3.2, 15.99, 8.19], [1.6, 1.6, 9.45], [3.2, 3.2, 10.75], [1.6, 1.6, 12.02], [-0.0, 0.0, 13.29], [1.6, 1.67, 14.61], [-0.0, 0.08, 15.82], [1.6, 1.47, 17.15], [1.6, 4.79, 6.95], [3.2, 3.2, 8.19], [1.6, 4.8, 9.45], [3.2, 6.4, 10.75], [1.6, 4.8, 12.02], [3.2, 3.2, 13.31], [1.6, 4.73, 14.6], [3.2, 3.2, 15.98], [1.6, 4.91, 17.12], [1.6, 7.99, 6.95], [3.2, 6.39, 8.19], [1.6, 7.99, 9.45], [3.2, 9.59, 10.75], [1.6, 7.99, 12.02], [3.2, 6.4, 13.29], [1.6, 8.02, 14.65], [3.2, 6.32, 15.81], [1.6, 7.6, 17.13], [1.6, 11.19, 6.95], [3.2, 9.59, 8.19], [1.6, 11.19, 9.45], [3.2, 12.79, 10.75], [1.6, 11.19, 12.02], [3.2, 9.6, 13.36], [1.6, 11.19, 14.74], [3.2, 9.54, 16.07], [1.6, 11.21, 17.23], [1.6, 14.39, 6.95], [3.2, 12.79, 8.19], [1.6, 14.39, 9.45], [3.2, 0.0, 10.75], [1.6, 14.39, 12.02], [3.2, 12.78, 13.36], [1.6, 14.38, 14.63], [3.2, 12.84, 16.04], [1.6, 14.74, 17.09], [0.0, 13.08, 28.98], [1.6, 13.96, 26.8], [1.6, 12.17, 25.62], [-0.0, 13.04, 24.34], [1.6, 13.94, 23.04], [1.6, 12.14, 21.74], [3.2, 13.0, 20.48], [1.6, 13.76, 19.31], [1.6, 10.42, 28.98], [-0.0, 11.29, 26.8], [-0.0, 9.5, 25.62], [1.6, 10.38, 24.34], [-0.0, 11.26, 23.05], [3.2, 9.45, 21.73], [1.6, 10.38, 20.54], [3.2, 11.22, 19.29], [0.0, 7.75, 28.98], [1.6, 8.63, 26.8], [1.6, 6.84, 25.62], [-0.0, 7.71, 24.34], [1.6, 8.58, 23.04], [1.6, 6.8, 21.68], [3.2, 7.7, 20.4], [1.6, 8.66, 19.32], [1.6, 5.09, 28.98], [-0.0, 5.96, 26.8], [-0.0, 4.17, 25.62], [1.6, 5.05, 24.34], [-0.0, 5.91, 23.0], [3.2, 4.13, 21.61], [1.6, 5.05, 20.38], [3.2, 5.98, 19.12], [0.0, 2.42, 28.98], [1.6, 3.3, 26.8], [1.6, 1.51, 25.62], [-0.0, 2.39, 24.34], [1.6, 3.27, 22.98], [1.6, 1.49, 21.62], [3.2, 2.33, 20.3], [1.6, 3.25, 19.15], [1.6, 15.75, 28.98], [-0.0, 0.63, 26.8], [-0.0, 14.83, 25.62], [1.6, 15.71, 24.34], [-0.0, 0.61, 23.0], [-0.0, 14.82, 21.68], [1.6, 15.63, 20.4], [3.2, 0.51, 19.14]], "largest_force_eV_per_A": 0.065}, "run_times": ["structure search with the learned potential PET-MAD and D3 (93 atoms): 122 s on 16 vCPUs (AMD EPYC).", "r²SCAN+rVV10 relaxation of a slab in our DFT code, 3 runs (45 to 93 atoms): 73 to 282 s each on 16 vCPUs (AMD EPYC).", "r²SCAN+rVV10 single point of a slab in our DFT code, 3 runs (45 to 93 atoms): 17 to 343 s each on 16 vCPUs (AMD EPYC, Intel Xeon)."]}